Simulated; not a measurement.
{"material": "amorphous SiO₂/largely crystalline HfO₂ with an oxide layer of 75% B and 25% Ba", "family": "dipole layers between amorphous silica and largely crystalline hafnia", "design": {"dopant": "B", "codopant": "Ba", "share": 25}, "added_cations_1e14_per_cm2": {"B": 5.44, "Ba": 1.81}, "method": "Learned potentials made this structure. NEP89 quenched the two films, and PET-MAD relaxed them, and then, with every mass set to 25 u, melted the middle of the stack at 5000 K, held it at 3200 K for 4.5 ps, cooled it to 1400 K in 9 ps and then to 100 K, and relaxed it. r²SCAN at 500 eV (PAW, Γ point, dipole correction) then relaxed it for up to 12 steps, towards 0.12 eV/Å. Atoms tagged 0 stayed where the potentials put them, and those tagged 2 moved as one body. The undoped stacks' and crystalline oxides' values were calculated beforehand in the DFT code, with the same PAW files. A threshold shift is the vacuum step of a blank, which is the same stack with a layer of HfO₂, less this stack's.", "check_against_measurements": "This method missed its check: for six elements, differences between mean shifts were 0.32 V off, where 0.25 was allowed and predicting no change gives 0.44. That supports a large change's direction, and not its size. The other quantities are unchecked. No measured shift was compared for B. No measured shift was compared for Ba.", "limits": "There is no silicon channel, gate metal or fixed charge, and the layer was put at the interface by hand. The potentials have no explicit long-range electrostatics. PET-MAD's energies favour large dipoles more than r²SCAN's do, so it probably exaggerates differences between layers. The slab's free faces can set its gap. The melt's height is fixed by an assumed volume for each oxide, which the added thickness mostly repeats.", "note": "This is one small glass. Its step scatters from glass to glass by 0.6 to 1.2 V, depending on the layer, so only the mean of many is a prediction. A state's shares are as the DFT code divides it among the atoms, and another division would give other shares.", "zero_of_the_shifts": "The blank only adds HfO₂ to HfO₂, which should shift nothing, yet its vacuum step lies 0.26 ± 0.05 V from that of the stack with no layer, for an unknown cause. So the zero of these shifts is unsure by about that much, and those from the blank were mostly more negative than the measured ones.", "threshold_shift_of_all_cells_V": {"mean": -0.662, "standard_error": 0.083, "cells": 128, "mean_from_the_stack_with_no_layer": -0.397}, "r2SCAN": {"vacuum_step_hafnia_less_silica_eV": -0.431, "slab_gap_eV": 4.334, "highest_filled_state_shares": {"Si": 0.0, "O": 0.95, "Hf": 0.05, "B": 0.0, "Ba": 0.0}, "lowest_empty_state_shares": {"Si": 0.0, "O": 0.41, "Hf": 0.58, "B": 0.0, "Ba": 0.0}, "threshold_shift_V": -0.962, "largest_force_left_eV_per_angstrom": 0.107, "dopants": {"B": {"effective_coordination_number": 2.88, "oxygen_bond_angstrom": 1.37, "share_of_its_oxygens_on_Si": 0.17, "share_of_its_oxygens_on_Hf": 0.83}, "Ba": {"effective_coordination_number": 5.23, "oxygen_bond_angstrom": 2.672, "share_of_its_oxygens_on_Si": 0.27, "share_of_its_oxygens_on_Hf": 0.73}}, "Si_O_Si_bridges": 45, "oxygens_on_one_Si": 6, "O_O_bonds": 0}, "structure_from_the_learned_potentials": {"cell_angstrom": [10.5, 10.5, 29.0], "elements": "Si O O O O O O O O O Si Si O Si O O O O O Si O O Si Si Si O O Si O O O O O Si Si Si Si O O O Si O Si O O Si O Si O O O O O O O Si Si O O Si O Si Si O O Si O O O O O Si Hf Hf O Hf Hf O O O Hf O Hf O O O O O O O O O O O Hf Hf O O O O O O O O O O O Hf O O O Hf O Hf Hf O Hf O O Hf O Hf Hf O O Hf O O Hf O O Hf Hf O Hf O O O Hf O Hf O O Hf O B O O O B B B O B Ba B O O O O Ba O O", "tags": "0100100000001111101000011001101000111101010101101010101100100110000111101112121222122222222111221122211212211212121112121222111221112121111212211111111111111111111", "positions_angstrom": [[1.001, 0.464, 6.321], [0.789, 9.107, 9.985], [0.733, 9.462, 5.694], [10.414, 1.648, 5.98], [4.441, 10.494, 12.726], [9.079, 9.995, 8.658], [3.467, 5.588, 7.533], [7.79, 6.24, 5.333], [2.524, 7.428, 5.708], [0.857, 7.606, 7.646], [3.625, 1.691, 6.785], [9.263, 5.832, 5.916], [8.949, 0.653, 12.763], [4.2, 9.383, 11.664], [7.115, 2.386, 13.064], [7.186, 4.696, 12.093], [7.892, 6.949, 11.462], [1.061, 4.887, 7.883], [0.679, 9.908, 12.478], [0.24, 6.236, 8.276], [2.949, 3.075, 7.271], [9.174, 3.035, 8.013], [0.988, 7.881, 6.044], [8.317, 5.378, 11.198], [3.842, 2.99, 10.712], [4.939, 6.402, 5.385], [7.831, 2.153, 5.955], [10.425, 0.808, 12.128], [0.367, 6.243, 9.879], [4.55, 7.909, 7.465], [4.798, 1.903, 10.006], [6.599, 3.22, 8.013], [0.977, 0.293, 7.927], [2.572, 4.368, 8.146], [7.918, 1.222, 13.921], [0.077, 10.371, 9.238], [0.677, 5.883, 11.472], [7.364, 9.183, 10.541], [10.41, 6.859, 5.323], [5.426, 8.138, 12.032], [3.802, 6.824, 6.5], [7.416, 2.654, 10.41], [9.294, 2.764, 6.389], [8.236, 4.872, 9.659], [5.089, 1.95, 6.117], [6.649, 7.809, 10.938], [3.139, 4.013, 9.644], [7.906, 3.385, 8.99], [2.68, 2.248, 11.521], [3.947, 0.714, 8.018], [2.818, 8.584, 11.636], [9.305, 6.053, 7.54], [10.382, 0.948, 10.472], [6.349, 5.993, 7.495], [1.927, 5.166, 12.048], [6.644, 3.204, 11.78], [7.565, 9.588, 8.989], [6.233, 4.165, 5.558], [9.74, 5.191, 11.92], [6.339, 5.727, 5.888], [6.504, 0.295, 8.763], [4.971, 0.537, 9.22], [1.214, 8.746, 11.514], [2.498, 0.951, 5.873], [7.126, 8.416, 7.97], [6.422, 2.822, 6.426], [9.533, 4.225, 5.663], [0.824, 1.915, 12.883], [5.795, 7.09, 9.787], [5.017, 3.562, 11.727], [4.569, 9.757, 10.14], [5.906, 7.376, 8.2], [3.19, 5.207, 18.008], [8.66, 3.164, 19.485], [8.824, 1.516, 15.249], [8.717, 7.076, 23.248], [5.187, 2.862, 19.585], [1.713, 8.331, 21.664], [5.388, 8.924, 17.853], [1.716, 0.356, 21.858], [3.466, 9.743, 22.147], [5.216, 8.331, 21.666], [6.759, 5.539, 18.06], [10.469, 5.927, 23.671], [3.466, 3.12, 23.619], [8.716, 5.604, 21.862], [10.466, 8.366, 23.62], [5.214, 3.08, 21.662], [6.962, 3.119, 23.618], [6.965, 8.369, 23.623], [3.467, 0.68, 23.672], [3.63, 9.261, 19.985], [10.257, 4.384, 19.971], [0.994, 2.083, 16.567], [3.466, 4.492, 22.147], [10.466, 9.741, 22.15], [8.245, 9.99, 17.776], [6.812, 4.259, 19.953], [10.467, 3.118, 23.616], [6.965, 0.679, 23.677], [1.716, 3.081, 21.662], [8.609, 4.69, 18.002], [6.953, 1.781, 19.373], [3.467, 5.929, 23.674], [1.926, 6.665, 18.682], [8.715, 8.331, 21.666], [5.218, 0.355, 21.858], [1.466, 8.572, 19.417], [7.354, 7.164, 19.19], [5.215, 5.606, 21.859], [10.075, 9.324, 15.666], [6.966, 9.742, 22.152], [4.38, 0.934, 19.164], [1.718, 7.076, 23.246], [4.762, 0.815, 14.593], [3.712, 6.337, 16.425], [8.82, 8.757, 19.399], [8.715, 0.355, 21.863], [4.35, 7.178, 13.972], [5.217, 1.826, 23.246], [5.603, 3.704, 17.563], [8.716, 1.827, 23.247], [5.216, 7.076, 23.248], [6.964, 5.93, 23.672], [3.651, 4.145, 19.766], [5.491, 7.971, 19.608], [10.046, 7.09, 16.703], [10.467, 0.679, 23.673], [1.717, 1.828, 23.245], [10.157, 7.262, 19.591], [4.91, 6.252, 18.819], [5.016, 7.792, 15.954], [6.965, 4.492, 22.147], [2.288, 10.277, 18.471], [10.467, 4.492, 22.146], [6.899, 9.555, 20.016], [9.455, 1.84, 18.325], [6.589, 6.594, 16.454], [10.402, 5.693, 18.392], [1.719, 5.606, 21.856], [6.459, 0.198, 18.214], [3.462, 8.37, 23.617], [8.715, 3.081, 21.664], [9.952, 0.801, 16.736], [5.707, 1.411, 16.797], [5.491, 2.751, 16.489], [5.21, 2.954, 15.199], [4.328, 9.657, 15.491], [1.132, 4.403, 17.433], [5.446, 7.724, 13.474], [1.691, 3.18, 16.947], [10.284, 8.444, 16.699], [0.14, 9.101, 17.856], [2.22, 2.001, 12.81], [3.424, 4.674, 14.18], [3.433, 10.426, 19.123], [10.431, 9.753, 20.137], [3.044, 3.388, 16.898], [0.513, 7.416, 12.109], [6.503, 8.014, 14.202], [8.999, 7.544, 14.202], [3.038, 1.936, 13.871], [6.691, 0.295, 14.35]]}, "structure_after_r2SCAN": {"cell_angstrom": [10.5, 10.5, 29.0], "elements": "Si O O O O O O O O O Si Si O Si O O O O O Si O O Si Si Si O O Si O O O O O Si Si Si Si O O O Si O Si O O Si O Si O O O O O O O Si Si O O Si O Si Si O O Si O O O O O Si Hf Hf O Hf Hf O O O Hf O Hf O O O O O O O O O O O Hf Hf O O O O O O O O O O O Hf O O O Hf O Hf Hf O Hf O O Hf O Hf Hf O O Hf O O Hf O O Hf Hf O Hf O O O Hf O Hf O O Hf O B O O O B B B O B Ba B O O O O Ba O O", "tags": "0100100000001111101000011001101000111101010101101010101100100110000111101112121222122222222111221122211212211212121112121222111221112121111212211111111111111111111", "positions_angstrom": [[1.001, 0.464, 6.321], [0.762, 9.126, 9.986], [0.733, 9.462, 5.694], [10.414, 1.648, 5.98], [4.401, 10.599, 12.563], [9.079, 9.995, 8.658], [3.467, 5.588, 7.533], [7.79, 6.24, 5.333], [2.524, 7.428, 5.708], [0.857, 7.606, 7.646], [3.625, 1.691, 6.785], [9.263, 5.832, 5.916], [8.85, 0.673, 12.709], [4.152, 9.408, 11.596], [6.899, 2.259, 13.003], [7.225, 4.6, 12.144], [7.774, 6.898, 11.498], [1.061, 4.887, 7.883], [0.659, 9.989, 12.457], [0.24, 6.236, 8.276], [2.949, 3.075, 7.271], [9.174, 3.035, 8.013], [0.988, 7.881, 6.044], [8.275, 5.354, 11.212], [3.807, 2.985, 10.694], [4.939, 6.402, 5.385], [7.831, 2.153, 5.955], [10.33, 0.842, 12.1], [0.292, 6.277, 9.869], [4.55, 7.909, 7.465], [4.765, 1.855, 10.047], [6.599, 3.22, 8.013], [0.977, 0.293, 7.927], [2.572, 4.368, 8.146], [7.77, 1.145, 13.87], [0.064, 10.384, 9.237], [0.622, 5.936, 11.454], [7.361, 9.152, 10.532], [10.41, 6.859, 5.323], [5.35, 8.173, 11.99], [3.802, 6.824, 6.5], [7.402, 2.64, 10.389], [9.294, 2.764, 6.389], [8.205, 4.871, 9.666], [5.089, 1.95, 6.117], [6.59, 7.812, 10.938], [3.142, 4.016, 9.623], [7.906, 3.385, 8.99], [2.607, 2.279, 11.477], [3.947, 0.714, 8.018], [2.767, 8.623, 11.617], [9.305, 6.053, 7.54], [10.325, 0.974, 10.44], [6.349, 5.993, 7.495], [1.882, 5.18, 11.948], [6.583, 3.169, 11.743], [7.565, 9.588, 8.989], [6.233, 4.165, 5.558], [9.701, 5.238, 11.935], [6.339, 5.727, 5.888], [6.504, 0.295, 8.763], [4.968, 0.519, 9.215], [1.165, 8.792, 11.53], [2.498, 0.951, 5.873], [7.126, 8.416, 7.97], [6.422, 2.822, 6.426], [9.533, 4.225, 5.663], [0.698, 2.006, 12.798], [5.77, 7.078, 9.775], [4.984, 3.623, 11.65], [4.55, 9.701, 10.06], [5.906, 7.376, 8.2], [2.712, 5.298, 17.856], [8.158, 3.178, 19.348], [8.619, 1.528, 15.197], [8.166, 7.123, 23.104], [4.664, 2.889, 19.453], [1.162, 8.377, 21.52], [4.905, 8.953, 17.711], [1.166, 0.403, 21.714], [2.915, 9.789, 22.003], [4.665, 8.377, 21.522], [6.281, 5.556, 17.989], [9.918, 5.973, 23.527], [2.915, 3.166, 23.474], [8.165, 5.651, 21.718], [9.915, 8.413, 23.476], [4.663, 3.127, 21.518], [6.411, 3.165, 23.474], [6.414, 8.416, 23.479], [2.916, 0.726, 23.528], [3.104, 9.312, 19.817], [9.734, 4.414, 19.859], [0.644, 2.081, 16.515], [2.915, 4.538, 22.003], [9.915, 9.788, 22.006], [7.768, 9.979, 17.683], [6.301, 4.286, 19.827], [9.916, 3.165, 23.472], [6.414, 0.726, 23.533], [1.166, 3.128, 21.518], [8.13, 4.716, 17.883], [6.448, 1.814, 19.212], [2.916, 5.976, 23.53], [1.427, 6.722, 18.552], [8.164, 8.378, 21.522], [4.667, 0.402, 21.714], [0.936, 8.632, 19.274], [6.814, 7.194, 19.105], [4.664, 5.652, 21.715], [9.548, 9.232, 15.472], [6.415, 9.788, 22.008], [3.866, 0.982, 19.007], [1.167, 7.123, 23.102], [4.622, 0.853, 14.481], [3.249, 6.448, 16.281], [8.264, 8.758, 19.316], [8.164, 0.401, 21.719], [4.138, 7.184, 13.829], [4.666, 1.873, 23.102], [5.16, 3.726, 17.459], [8.165, 1.874, 23.103], [4.664, 7.123, 23.104], [6.413, 5.976, 23.528], [3.138, 4.176, 19.584], [4.94, 8.017, 19.477], [9.612, 7.073, 16.633], [9.916, 0.726, 23.528], [1.166, 1.875, 23.101], [9.652, 7.313, 19.437], [4.403, 6.286, 18.694], [4.636, 7.823, 15.844], [6.414, 4.539, 22.003], [1.736, 10.386, 18.362], [9.916, 4.539, 22.002], [6.341, 9.599, 19.88], [8.997, 1.849, 18.214], [6.152, 6.563, 16.353], [9.941, 5.704, 18.294], [1.168, 5.653, 21.711], [5.996, 0.221, 18.07], [2.911, 8.416, 23.473], [8.164, 3.127, 21.519], [9.646, 0.757, 16.724], [5.244, 1.443, 16.647], [5.137, 2.812, 16.367], [5.049, 3.061, 15.061], [4.081, 9.686, 15.277], [0.669, 4.397, 17.366], [5.275, 7.721, 13.415], [1.282, 3.229, 16.814], [9.815, 8.442, 16.54], [-0.274, 9.162, 17.642], [2.095, 2.037, 12.747], [3.237, 4.701, 14.12], [2.904, 10.496, 18.979], [9.884, 9.791, 19.978], [2.612, 3.548, 16.638], [0.467, 7.456, 12.102], [6.291, 8.003, 14.19], [8.649, 7.165, 14.242], [2.885, 1.924, 13.817], [6.544, 0.227, 14.324]]}, "run_times": ["melt and quench of 2 cells with the learned potential PET-MAD, 64 runs (163 atoms): 2,264 to 5,945 s each on 4 vCPUs (AMD EPYC, Intel Xeon).", "r²SCAN relaxation, 128 runs (163 atoms): 100 to 1,123 s each on 16 vCPUs (AMD EPYC, Intel Xeon).", "HSE06 single point, 4 runs (163 atoms): 363 to 443 s each on 16 vCPUs (AMD EPYC)."]}